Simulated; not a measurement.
{"formula": "V2CP", "space_group": "P6_3/mmc", "property": "phonon-limited electrical resistivity", "method": {"name": "Harmonic phonons and their coupling to the electrons by linear response in r²SCAN, without spin–orbit coupling, and then the Boltzmann equation, whose result our own script scales to the converged plasma energy", "program": "dft", "known_error": "In our tests it gave 0.35 to 1.6 times the measured resistivities of 37 compounds, and typically 0.85 times."}, "notes": ["The mesh of phonons stands for a supercell 12 Å wide. The electrons' smearing of 0.4 eV, with which the phonons were calculated, can hide a weak charge-density wave. For the sums over the Fermi surface, the phonons and their coupling were interpolated onto a much denser mesh.", "The resistivity that is given without an axis is the inverse of the conductivity's mean over directions, the mean free path is a mean too, and the plasma energy a root mean square.", "The mean free path isn't scaled to the converged plasma energy, and its convergence with the mesh for the Fermi surface wasn't checked. With an eighth of the points on the mesh for the Fermi surface, the resistivity comes out within 1%, and the wire's differs by under 1%. The full mesh's density of states is within 3% of the converged one. The phonons' own mesh wasn't refined.", "In our tests on 20 superconductors, λ in r²SCAN was typically 1.5 times the value inferred from experiment."], "structure": {"cell": {"a": 3.067, "c": 10.817}, "sites": [["V", "4f", "1/3", "2/3", 0.5984], ["C", "2a", 0, 0, 0], ["P", "2c", "1/3", "2/3", 0.25]], "relaxed_in": "r²SCAN", "starting_structure": "a calculated one from the Materials Project"}, "values": {"resistivity_300K_microohm_cm": 19, "resistivity_by_axis_300K_microohm_cm": {"a": 22, "c": 15}, "resistivity_rise_300K_percent_per_K": 0.46, "resistivity_77K_microohm_cm": 1.1, "resistivity_of_8nm_wire_along_best_of_three_axes_300K_microohm_cm": 28, "current_weighted_mean_free_path_300K_nm": 6.8, "drude_lifetime_300K_fs": 14, "electronic_thermal_conductivity_by_wiedemann_franz_300K_W_per_m_K": 38, "plasma_energy_eV": 4.2, "plasma_energy_by_axis_eV": {"a": 3.8, "c": 4.8}, "root_mean_square_fermi_speed_1e6_m_per_s": 0.43, "states_of_both_spins_at_fermi_level_per_eV_per_atom": 0.4, "electron_phonon_coupling_lambda": 0.35, "transport_electron_phonon_coupling": 0.36, "phonon_energy_below_which_half_of_the_transport_coupling_lies_meV": 34, "phonon_energy_below_which_half_of_the_resistivity_at_77K_lies_meV": 28}, "ground_state": {"method": "r²SCAN", "program": "dft", "energy_above_hull_meV_per_atom": 0, "magnetic_order": "none"}, "notes_on_the_results": {"notes": ["In μΩ cm, the resistivity is 1207 times the transport coupling, λ_tr, over the square of the plasma energy in eV, times 0.81 for how fully 300 K excites the phonons, and times 0.96 for the rest: the current favours the states that scatter least, and the bands change within kT of the Fermi level. The rise with temperature and the value at 77 K are by Ziman's formula, which at 77 K lay 10 to 80% above the full Boltzmann equation in our tests.", "The wire is a square one along c, the best of three directions at right angles, whose walls scatter every electron diffusely. Wires in other directions may differ: in our two tests on cubic metals, they gave up to 7% more in NiAl, and about twice as much in ReO₃."]}, "run_times": {"this_property": ["r²SCAN single point, 2 runs (8 atoms): 4 s (192 k-points) and 8 s (1,280 k-points) on 4 vCPUs (AMD EPYC).", "r²SCAN relaxation (8 atoms, 576 k-points, 4 steps): 11 s on 4 vCPUs (AMD EPYC).", "r²SCAN DFPT electron–phonon coupling with its ground state, Boltzmann resistivity and Eliashberg equations (8 atoms, 864 k-points, 32-point q-mesh, 10,976-point fine k- and q-mesh): 15 min on 60 vCPUs (Intel Xeon).", "Together these used 15 vCPU-hours."]}}